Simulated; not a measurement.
{"series": "on α-cristobalite SiO₂(101) with 4.9 single silanols per nm²: first Hf(OMe)₄ monomer binds at O–H and loses OMe as MeOH; and in this step H₂O replaces the grafted group's OMe with OH, releasing MeOH, with or without a helper, whose own adsorption counts in energies from the gas", "what_changes": "the helping molecule", "about": "These values are gathered from the members' own records, and the series may have further members that aren't given here. A pair of members is compared in the methods that have both. The methods disagree on it if two put it in opposite orders, each by more than any stated margin, and it's otherwise too close to tell if one is within that margin. Signs are counted likewise. A percentage is null where the mean size is within the margin. Agreement between methods doesn't show that they're right.", "quantities": [{"quantity": "the barrier from the lowest earlier minimum on the surface to the saddle, in eV", "methods_and_checks": ["Plane-wave PAW DFT on slabs in the DFT code, with no zero-point terms. A learned potential proposed the structures, r²SCAN+rVV10 converged them, and any other method is a single point on those. This sort of step missed our check against measurements. Against 4 measured apparent activation energies, of silanes with silica's OH and of water with Al–CH₃, with zero-point terms added, r²SCAN+rVV10 was off by 0.27 eV on average (31% of their mean size), and too low in 2. On the same structures the error was 0.26 eV (30%) in HSE06-D3(BJ), 0.28 eV (33%) in rev-vdW-DF2, 0.48 eV (56%) in RPBE. Of 5 differences over 0.3 eV between those cases, r²SCAN+rVV10 had the right sign in 3, and was off by 0.45 eV (55%) on average. One reference was measured in supercritical CO₂, and one is our slope through two measured rates. No barrier of a metal precursor, or on a nitride, was checked. As a rough test of energies, one molecule's ligand exchanges in r²SCAN+rVV10 released this share of a whole cycle's measured heat, which includes the film's condensation: 72% for Al₂O₃. RPBE has no dispersion term, so can put a state that dispersion binds, as it does a large adsorbed molecule, far too high. The methods' agreement is therefore also counted without it."], "members": [{"member": "none", "r²SCAN+rVV10": 0.34, "HSE06-D3(BJ)": 0.35, "rev-vdW-DF2": 0.32, "RPBE": 0.39, "ωB97M-V": 0.41}, {"member": "one H₂O from the gas, which passes the proton on", "note": "Its own record lists a doubt.", "r²SCAN+rVV10": 0.56, "HSE06-D3(BJ)": 0.58, "rev-vdW-DF2": 0.5, "RPBE": 0.35, "ωB97M-V": 0.65}], "agreement": {"margin": 0.03, "all methods but RPBE": {"on_each_member's_sign": {"agree": 2, "disagree": 0}, "on_each_pair's_order": {"agree": 1, "disagree": 0}}, "all methods": {"on_each_member's_sign": {"agree": 2, "disagree": 0}, "on_each_pair's_order": {"agree": 0, "disagree": 1}}, "HSE06-D3(BJ) against r²SCAN+rVV10": {"on_each_member's_sign": {"agree": 2, "disagree": 0}, "on_each_pair's_order": {"agree": 1, "disagree": 0}, "mean_difference": 0.015, "mean_absolute_difference_as_percent_of_the_mean_size": 3.3, "mean_absolute_difference_in_changes_between_members_as_percent_of_their_mean_size": 4.5}, "rev-vdW-DF2 against r²SCAN+rVV10": {"on_each_member's_sign": {"agree": 2, "disagree": 0}, "on_each_pair's_order": {"agree": 1, "disagree": 0}, "mean_difference": -0.04, "mean_absolute_difference_as_percent_of_the_mean_size": 8.9, "mean_absolute_difference_in_changes_between_members_as_percent_of_their_mean_size": 18.2}, "ωB97M-V against r²SCAN+rVV10": {"on_each_member's_sign": {"agree": 2, "disagree": 0}, "on_each_pair's_order": {"agree": 1, "disagree": 0}, "mean_difference": 0.08, "mean_absolute_difference_as_percent_of_the_mean_size": 17.8, "mean_absolute_difference_in_changes_between_members_as_percent_of_their_mean_size": 9.1}, "RPBE against r²SCAN+rVV10": {"on_each_member's_sign": {"agree": 2, "disagree": 0}, "on_each_pair's_order": {"agree": 0, "disagree": 1}, "mean_difference": -0.08, "mean_absolute_difference_as_percent_of_the_mean_size": 28.9, "mean_absolute_difference_in_changes_between_members_as_percent_of_their_mean_size": 118.2}}}, {"quantity": "the largest rise on the whole way from the reactants to the products, any desorption included, in eV", "methods_and_checks": ["Plane-wave PAW DFT on slabs in the DFT code, with no zero-point terms. A learned potential proposed the structures, r²SCAN+rVV10 converged them, and any other method is a single point on those. This sort of step missed our check against measurements. Against 4 measured apparent activation energies, of silanes with silica's OH and of water with Al–CH₃, with zero-point terms added, r²SCAN+rVV10 was off by 0.27 eV on average (31% of their mean size), and too low in 2. On the same structures the error was 0.26 eV (30%) in HSE06-D3(BJ), 0.28 eV (33%) in rev-vdW-DF2, 0.48 eV (56%) in RPBE. Of 5 differences over 0.3 eV between those cases, r²SCAN+rVV10 had the right sign in 3, and was off by 0.45 eV (55%) on average. One reference was measured in supercritical CO₂, and one is our slope through two measured rates. No barrier of a metal precursor, or on a nitride, was checked. As a rough test of energies, one molecule's ligand exchanges in r²SCAN+rVV10 released this share of a whole cycle's measured heat, which includes the film's condensation: 72% for Al₂O₃. RPBE has no dispersion term, so can put a state that dispersion binds, as it does a large adsorbed molecule, far too high. The methods' agreement is therefore also counted without it."], "members": [{"member": "none", "r²SCAN+rVV10": 0.96, "HSE06-D3(BJ)": 0.83, "rev-vdW-DF2": 0.85, "RPBE": 0.39, "ωB97M-V": 0.92}, {"member": "one H₂O from the gas, which passes the proton on", "note": "Its own record lists a doubt.", "r²SCAN+rVV10": 1.94, "HSE06-D3(BJ)": 1.72, "rev-vdW-DF2": 1.72, "RPBE": 0.54, "ωB97M-V": 1.8}], "agreement": {"margin": 0.03, "all methods but RPBE": {"on_each_member's_sign": {"agree": 2, "disagree": 0}, "on_each_pair's_order": {"agree": 1, "disagree": 0}}, "all methods": {"on_each_member's_sign": {"agree": 2, "disagree": 0}, "on_each_pair's_order": {"agree": 1, "disagree": 0}}, "HSE06-D3(BJ) against r²SCAN+rVV10": {"on_each_member's_sign": {"agree": 2, "disagree": 0}, "on_each_pair's_order": {"agree": 1, "disagree": 0}, "mean_difference": -0.175, "mean_absolute_difference_as_percent_of_the_mean_size": 12.1, "mean_absolute_difference_in_changes_between_members_as_percent_of_their_mean_size": 9.2}, "rev-vdW-DF2 against r²SCAN+rVV10": {"on_each_member's_sign": {"agree": 2, "disagree": 0}, "on_each_pair's_order": {"agree": 1, "disagree": 0}, "mean_difference": -0.165, "mean_absolute_difference_as_percent_of_the_mean_size": 11.4, "mean_absolute_difference_in_changes_between_members_as_percent_of_their_mean_size": 11.2}, "ωB97M-V against r²SCAN+rVV10": {"on_each_member's_sign": {"agree": 2, "disagree": 0}, "on_each_pair's_order": {"agree": 1, "disagree": 0}, "mean_difference": -0.09, "mean_absolute_difference_as_percent_of_the_mean_size": 6.2, "mean_absolute_difference_in_changes_between_members_as_percent_of_their_mean_size": 10.2}, "RPBE against r²SCAN+rVV10": {"on_each_member's_sign": {"agree": 2, "disagree": 0}, "on_each_pair's_order": {"agree": 1, "disagree": 0}, "mean_difference": -0.985, "mean_absolute_difference_as_percent_of_the_mean_size": 67.9, "mean_absolute_difference_in_changes_between_members_as_percent_of_their_mean_size": 84.7}}}, {"quantity": "the saddle's energy from the gas, in eV", "methods_and_checks": ["Plane-wave PAW DFT on slabs in the DFT code, with no zero-point terms. A learned potential proposed the structures, r²SCAN+rVV10 converged them, and any other method is a single point on those. This sort of step missed our check against measurements. Against 4 measured apparent activation energies, of silanes with silica's OH and of water with Al–CH₃, with zero-point terms added, r²SCAN+rVV10 was off by 0.27 eV on average (31% of their mean size), and too low in 2. On the same structures the error was 0.26 eV (30%) in HSE06-D3(BJ), 0.28 eV (33%) in rev-vdW-DF2, 0.48 eV (56%) in RPBE. Of 5 differences over 0.3 eV between those cases, r²SCAN+rVV10 had the right sign in 3, and was off by 0.45 eV (55%) on average. One reference was measured in supercritical CO₂, and one is our slope through two measured rates. No barrier of a metal precursor, or on a nitride, was checked. As a rough test of energies, one molecule's ligand exchanges in r²SCAN+rVV10 released this share of a whole cycle's measured heat, which includes the film's condensation: 72% for Al₂O₃. RPBE has no dispersion term, so can put a state that dispersion binds, as it does a large adsorbed molecule, far too high. The methods' agreement is therefore also counted without it."], "members": [{"member": "none", "r²SCAN+rVV10": -0.59, "HSE06-D3(BJ)": -0.46, "rev-vdW-DF2": -0.5, "RPBE": 0.03, "ωB97M-V": -0.48}, {"member": "one H₂O from the gas, which passes the proton on", "note": "Its own record lists a doubt.", "r²SCAN+rVV10": -1.35, "HSE06-D3(BJ)": -1.11, "rev-vdW-DF2": -1.19, "RPBE": -0.26, "ωB97M-V": -1.12}], "agreement": {"margin": 0.03, "all methods but RPBE": {"on_each_member's_sign": {"agree": 2, "disagree": 0}, "on_each_pair's_order": {"agree": 1, "disagree": 0}}, "all methods": {"on_each_member's_sign": {"agree": 1, "disagree": 0, "too_close_to_tell": 1}, "on_each_pair's_order": {"agree": 1, "disagree": 0}}, "HSE06-D3(BJ) against r²SCAN+rVV10": {"on_each_member's_sign": {"agree": 2, "disagree": 0}, "on_each_pair's_order": {"agree": 1, "disagree": 0}, "mean_difference": 0.185, "mean_absolute_difference_as_percent_of_the_mean_size": 19.1, "mean_absolute_difference_in_changes_between_members_as_percent_of_their_mean_size": 14.5}, "rev-vdW-DF2 against r²SCAN+rVV10": {"on_each_member's_sign": {"agree": 2, "disagree": 0}, "on_each_pair's_order": {"agree": 1, "disagree": 0}, "mean_difference": 0.125, "mean_absolute_difference_as_percent_of_the_mean_size": 12.9, "mean_absolute_difference_in_changes_between_members_as_percent_of_their_mean_size": 9.2}, "ωB97M-V against r²SCAN+rVV10": {"on_each_member's_sign": {"agree": 2, "disagree": 0}, "on_each_pair's_order": {"agree": 1, "disagree": 0}, "mean_difference": 0.17, "mean_absolute_difference_as_percent_of_the_mean_size": 17.5, "mean_absolute_difference_in_changes_between_members_as_percent_of_their_mean_size": 15.8}, "RPBE against r²SCAN+rVV10": {"on_each_member's_sign": {"agree": 1, "disagree": 0, "too_close_to_tell": 1}, "on_each_pair's_order": {"agree": 1, "disagree": 0}, "mean_difference": 0.855, "mean_absolute_difference_as_percent_of_the_mean_size": 88.1, "mean_absolute_difference_in_changes_between_members_as_percent_of_their_mean_size": 61.8}}}, {"quantity": "the adsorption energy, in eV", "methods_and_checks": ["Plane-wave PAW DFT on slabs in the DFT code, with no zero-point terms. A learned potential proposed the structures, r²SCAN+rVV10 converged them, and any other method is a single point on those. This sort of step missed our check against measurements. Against 4 measured apparent activation energies, of silanes with silica's OH and of water with Al–CH₃, with zero-point terms added, r²SCAN+rVV10 was off by 0.27 eV on average (31% of their mean size), and too low in 2. On the same structures the error was 0.26 eV (30%) in HSE06-D3(BJ), 0.28 eV (33%) in rev-vdW-DF2, 0.48 eV (56%) in RPBE. Of 5 differences over 0.3 eV between those cases, r²SCAN+rVV10 had the right sign in 3, and was off by 0.45 eV (55%) on average. One reference was measured in supercritical CO₂, and one is our slope through two measured rates. No barrier of a metal precursor, or on a nitride, was checked. As a rough test of energies, one molecule's ligand exchanges in r²SCAN+rVV10 released this share of a whole cycle's measured heat, which includes the film's condensation: 72% for Al₂O₃. RPBE has no dispersion term, so can put a state that dispersion binds, as it does a large adsorbed molecule, far too high. The methods' agreement is therefore also counted without it."], "members": [{"member": "none", "r²SCAN+rVV10": -0.93, "HSE06-D3(BJ)": -0.81, "rev-vdW-DF2": -0.82, "RPBE": -0.36, "ωB97M-V": -0.89}, {"member": "one H₂O from the gas, which passes the proton on", "note": "Its own record lists a doubt.", "r²SCAN+rVV10": -1.91, "HSE06-D3(BJ)": -1.69, "rev-vdW-DF2": -1.69, "RPBE": -0.62, "ωB97M-V": -1.77}], "agreement": {"margin": 0.03, "all methods but RPBE": {"on_each_member's_sign": {"agree": 2, "disagree": 0}, "on_each_pair's_order": {"agree": 1, "disagree": 0}}, "all methods": {"on_each_member's_sign": {"agree": 2, "disagree": 0}, "on_each_pair's_order": {"agree": 1, "disagree": 0}}, "HSE06-D3(BJ) against r²SCAN+rVV10": {"on_each_member's_sign": {"agree": 2, "disagree": 0}, "on_each_pair's_order": {"agree": 1, "disagree": 0}, "mean_difference": 0.17, "mean_absolute_difference_as_percent_of_the_mean_size": 12.0, "mean_absolute_difference_in_changes_between_members_as_percent_of_their_mean_size": 10.2}, "rev-vdW-DF2 against r²SCAN+rVV10": {"on_each_member's_sign": {"agree": 2, "disagree": 0}, "on_each_pair's_order": {"agree": 1, "disagree": 0}, "mean_difference": 0.165, "mean_absolute_difference_as_percent_of_the_mean_size": 11.6, "mean_absolute_difference_in_changes_between_members_as_percent_of_their_mean_size": 11.2}, "ωB97M-V against r²SCAN+rVV10": {"on_each_member's_sign": {"agree": 2, "disagree": 0}, "on_each_pair's_order": {"agree": 1, "disagree": 0}, "mean_difference": 0.09, "mean_absolute_difference_as_percent_of_the_mean_size": 6.3, "mean_absolute_difference_in_changes_between_members_as_percent_of_their_mean_size": 10.2}, "RPBE against r²SCAN+rVV10": {"on_each_member's_sign": {"agree": 2, "disagree": 0}, "on_each_pair's_order": {"agree": 1, "disagree": 0}, "mean_difference": 0.93, "mean_absolute_difference_as_percent_of_the_mean_size": 65.5, "mean_absolute_difference_in_changes_between_members_as_percent_of_their_mean_size": 73.5}}}, {"quantity": "the reaction energy, in eV", "methods_and_checks": ["Plane-wave PAW DFT on slabs in the DFT code, with no zero-point terms. A learned potential proposed the structures, r²SCAN+rVV10 converged them, and any other method is a single point on those. This sort of step missed our check against measurements. Against 4 measured apparent activation energies, of silanes with silica's OH and of water with Al–CH₃, with zero-point terms added, r²SCAN+rVV10 was off by 0.27 eV on average (31% of their mean size), and too low in 2. On the same structures the error was 0.26 eV (30%) in HSE06-D3(BJ), 0.28 eV (33%) in rev-vdW-DF2, 0.48 eV (56%) in RPBE. Of 5 differences over 0.3 eV between those cases, r²SCAN+rVV10 had the right sign in 3, and was off by 0.45 eV (55%) on average. One reference was measured in supercritical CO₂, and one is our slope through two measured rates. No barrier of a metal precursor, or on a nitride, was checked. As a rough test of energies, one molecule's ligand exchanges in r²SCAN+rVV10 released this share of a whole cycle's measured heat, which includes the film's condensation: 72% for Al₂O₃. RPBE has no dispersion term, so can put a state that dispersion binds, as it does a large adsorbed molecule, far too high. The methods' agreement is therefore also counted without it."], "members": [{"member": "none", "r²SCAN+rVV10": 0.03, "HSE06-D3(BJ)": 0.02, "rev-vdW-DF2": 0.03, "RPBE": -0.08, "ωB97M-V": 0.03}, {"member": "one H₂O from the gas, which passes the proton on", "note": "Its own record lists a doubt.", "r²SCAN+rVV10": 0.03, "HSE06-D3(BJ)": 0.02, "rev-vdW-DF2": 0.04, "RPBE": -0.08, "ωB97M-V": 0.03}], "agreement": {"margin": 0.03, "all methods but RPBE": {"on_each_member's_sign": {"agree": 0, "disagree": 0, "too_close_to_tell": 2}, "on_each_pair's_order": {"agree": 0, "disagree": 0, "too_close_to_tell": 1}}, "all methods": {"on_each_member's_sign": {"agree": 0, "disagree": 1, "too_close_to_tell": 1}, "on_each_pair's_order": {"agree": 0, "disagree": 0, "too_close_to_tell": 1}}, "HSE06-D3(BJ) against r²SCAN+rVV10": {"on_each_member's_sign": {"agree": 0, "disagree": 0, "too_close_to_tell": 2}, "on_each_pair's_order": {"agree": 0, "disagree": 0, "too_close_to_tell": 1}, "mean_difference": -0.01, "mean_absolute_difference_as_percent_of_the_mean_size": null, "mean_absolute_difference_in_changes_between_members_as_percent_of_their_mean_size": null}, "rev-vdW-DF2 against r²SCAN+rVV10": {"on_each_member's_sign": {"agree": 0, "disagree": 0, "too_close_to_tell": 2}, "on_each_pair's_order": {"agree": 0, "disagree": 0, "too_close_to_tell": 1}, "mean_difference": 0.005, "mean_absolute_difference_as_percent_of_the_mean_size": null, "mean_absolute_difference_in_changes_between_members_as_percent_of_their_mean_size": null}, "ωB97M-V against r²SCAN+rVV10": {"on_each_member's_sign": {"agree": 0, "disagree": 0, "too_close_to_tell": 2}, "on_each_pair's_order": {"agree": 0, "disagree": 0, "too_close_to_tell": 1}, "mean_difference": 0.0, "mean_absolute_difference_as_percent_of_the_mean_size": null, "mean_absolute_difference_in_changes_between_members_as_percent_of_their_mean_size": null}, "RPBE against r²SCAN+rVV10": {"on_each_member's_sign": {"agree": 0, "disagree": 0, "too_close_to_tell": 2}, "on_each_pair's_order": {"agree": 0, "disagree": 0, "too_close_to_tell": 1}, "mean_difference": -0.11, "mean_absolute_difference_as_percent_of_the_mean_size": null, "mean_absolute_difference_in_changes_between_members_as_percent_of_their_mean_size": null}}}]}